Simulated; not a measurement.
{"formula": "LaBiIn2Se4", "space_group": "P2/m", "property": "spin–orbit splittings at the band edges", "method": {"name": "r²SCAN with spin–orbit coupling", "program": "dft", "known_error": "In our tests on 11 semiconductors with no atom heavier than tellurium, r²SCAN's split-off energies were typically 5% under the measured ones (in Carrier and Wei, arXiv:cond-mat/0403409), while its gaps are usually too narrow, and its spin splittings have had only one test against measurement (Sakano et al., arXiv:1205.3005)."}, "notes": ["The bands, and so the gap, were made self-consistent with spin–orbit coupling, with no atom moved.", "The remaining notes are on the crystal's structure and ground state.", "Without spin–orbit coupling, the gap in r²SCAN+rVV10 of a compound of Pb, Bi or Po can be far wider than the real one, as it is in PbTe and Bi₂Te₃."], "structure": {"cell": {"a": 7.438, "b": 4.297, "c": 7.887, "beta": 108.42}, "sites": [["La", "1a", 0, 0, 0], ["Bi", "1e", 0.5, 0.5, 0], ["In", "1f", 0, 0.5, 0.5], ["In", "1g", 0.5, 0, 0.5], ["Se", "2m", 0.2605, 0, 0.7754], ["Se", "2n", 0.2429, 0.5, 0.2232]], "relaxed_in": "r²SCAN+rVV10", "starting_structure": "a calculated one from the Alexandria database"}, "values": {"r²SCAN_gap_without_the_coupling_eV": 0.11, "r²SCAN_gap_with_the_coupling_eV": 0.0}, "ground_state": {"method": "r²SCAN+rVV10", "program": "dft", "energy_above_hull_meV_per_atom": 158, "magnetic_order": "none"}, "notes_on_the_results": {"notes": ["With the coupling any gap is under 0.05 eV in this functional, so there are no band edges to tell of.", "The remaining notes are on the crystal's structure and ground state.", "Spin–orbit coupling takes the ground state's density of states at the Fermi level from 0.00 to 0.02 per eV per atom."]}, "run_times": {"this_property": ["r²SCAN single point, 2 runs (8 atoms): 6 s (36 k-points) and 16 s (168 k-points) on 4 vCPUs (AMD EPYC).", "r²SCAN single point with band energies (8 atoms, 100 k-points, bands at 145 k-points): 12 s on 16 vCPUs (AMD EPYC).", "r²SCAN single point with band energies (8 atoms, 100 k-points, bands at 31 k-points): 18 s on 4 vCPUs (AMD EPYC).", "r²SCAN+SOC single point with band energies (8 atoms, 60 k-points, with a search for the band edges over many further k-points): 10 s on 16 vCPUs (AMD EPYC).", "Together these used 8.5 vCPU-minutes."]}}